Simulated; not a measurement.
{"formula": "K2Li(NH2)3", "space_group": "P4_2/m", "property": "relaxed structure and formation energy", "method": {"name": "r²SCAN", "program": "dft", "known_error": "On compounds other than oxides and halides in our tests, it missed measured formation enthalpies by 0.06 eV per atom and volumes by 1.6% on average. Its competing phases and elements may have used any of our builds. Put on one zero, their energies agreed within 0.13 meV per atom in nine of ten, but about one magnetic run in fifty ended in another state."}, "notes": ["The hull is built from a list of measured and predicted phases of these elements, in the same method. Most of those were relaxed by a learned potential and then loosely by DFT, which in a few left the potential's cell as it was.", "The formation energy leaves out zero-point energy, which matters with so much hydrogen, and in our tests those of compounds rich in N–H bonds lay 0.06 to 0.19 eV per atom below their measured enthalpies.", "A label such as K1 counts that element's sites, in the structure's order.", "The formation energy is relative to bcc K, bcc Li, N₂ molecules and H₂ molecules.", "Our list of phases has no other structure of this formula, so none was compared.", "The gap in r²SCAN is typically 20 to 30% too narrow, by our tests."], "values": {"formation_energy_eV_per_atom": -0.478, "energy_above_hull_meV_per_atom": 2, "cohesive_energy_eV_per_atom": 3.12, "band_gap_eV": 2.7, "gap_is_direct": false, "least_direct_gap_eV": 2.79, "density_g_per_cm3": 1.62, "volume_Å3_per_atom": 11.38, "magnetic_order": "none", "dimensions_of_bonding": 3, "is_polar": false, "nearest_neighbours_Å": {"N–H": 1.02, "Li–N": 2.07, "K–N": 2.81}, "neighbours": {"K1": "6 N (4 at 2.94 and 2 at 3.17 Å) [KN₆ octahedron, angles 73 to 107°]", "K2": "8 N (4 at 2.81 and 4 at 3.38 Å) [distorted KN₈ triangular dodecahedron]", "K3": "6 N (2 at 2.84, 2 at 2.89 and 2 at 3.05 Å) [KN₆ octahedron, angles 76 to 104°]", "Li": "4 N (1 at 2.07, 2 at 2.10 and 1 at 2.33 Å) [LiN₄ tetrahedron, uneven bonds, angles 101 to 116°]", "N1": "2 H at 1.02 Å (102° apart), 2 Li at 2.07 and 2.33 Å (Li–N–Li 79°) and 5 K (2 at 2.89, 1 at 3.17 and 2 at 3.38 Å)", "N2": "2 H at 1.02 Å (103° apart), 1 Li at 2.10 Å and 4 K at 2.81 to 3.05 Å", "H1 and H2": "1 N at 1.02 Å", "H3": "1 N at 1.02 Å, facing 1 N at 2.88 Å (N–H···N 120°, beyond van der Waals contact)"}, "shortest_distances_of_other_pairs_Å": {"Li–Li": 2.79, "K–Li": 3.22, "K–K": 3.57}, "lowest_mixture_of_other_formulas": [{"formula": "KLi(NH2)2", "space_group": "Pnma", "share_of_atoms": 0.667, "formation_energy_eV_per_atom": -0.51, "structure_is_by_analogy": true}, {"formula": "KNH2", "space_group": "P2_1/m", "share_of_atoms": 0.333, "formation_energy_eV_per_atom": -0.421, "structure_is_from": "the Materials Project"}], "energy_above_that_mixture_meV_per_atom": 2}, "measured": ["Measured at an unlisted temperature: a = 6.872 Å and c = 11.706 Å (Kraus and Korber, Journal of Solid State Chemistry 178, 1241, 2005; COD 1537059). The relaxed volume is 1.2% smaller. In the measured cell, the relaxed fractional coordinates put every atom but H within 0.03 Å of its measured place, and every H within 0.25 Å. A measured place of H is often rough, above all where it was found with X-rays, which hardly see H and put it too near the atom that it is bonded to.", "Measured: volume 11.52 Å³/atom (diffraction)."], "structure": {"cell": {"a": 6.843, "c": 11.667}, "sites": [["K", "2a", 0, 0, 0], ["K", "2f", 0.5, 0.5, 0.25], ["K", "4i", 0, 0.5, 0.1531], ["Li", "4j", 0.3613, 0.3503, 0], ["N", "4j", 0.2979, 0.6457, 0], ["N", "8k", 0.1968, 0.7157, 0.3511], ["H", "8k", 0.0648, 0.6563, 0.3731], ["H", "8k", 0.1585, 0.8181, 0.2913], ["H", "8k", 0.2635, 0.3231, 0.4319]], "relaxed_in": "r²SCAN", "before_relaxation": {"source": "a measured one from the Crystallography Open Database", "space_group": "P4_2/m", "cell": {"a": 6.872, "c": 11.706}, "sites": [["K", "2a", 0, 0, 0], ["K", "2f", 0.5, 0.5, 0.25], ["K", "4i", 0, 0.5, 0.153], ["Li", "4j", 0.3577, 0.3513, 0], ["N", "4j", 0.2967, 0.6442, 0], ["N", "8k", 0.2007, 0.7168, 0.3516], ["H", "8k", 0.097, 0.667, 0.368], ["H", "8k", 0.157, 0.809, 0.2974], ["H", "8k", 0.282, 0.319, 0.444]]}}, "notes_on_the_results": {"notes": ["DFT reaches this structure both by itself and after a learned potential has taken the relaxation's first steps. No distortion of lower symmetry was looked for, except any that an order of spins or orbitals brings, so the crystal may be unstable against one.", "Through its 4 N, Li shares an edge with 1 Li. That count leaves out K.", "The relaxed crystal is itself among the listed phases, one from the Materials Project, and the Materials Project or the COD lists a sample in its space group.", "No moments survive from a start with parallel spins.", "The band gap is indirect, from X to Γ. The least direct gap lies at Γ."]}, "run_times": {"relaxation_and_ground_state": ["The learned potential PET-MAD, first guess at the structure, which DFT may not use (48 atoms): 26 s on 4 vCPUs (AMD EPYC).", "r²SCAN single point, 3 runs (48 atoms): from 8 s to 10 s (both of those: 16 k-points, spin-polarised) on 16 vCPUs (AMD EPYC), summing to 27 s.", "r²SCAN relaxation, 2 runs (48 atoms): 11 s (18 k-points, 6 steps) and 12 s (16 k-points, 5 steps) on 16 vCPUs (AMD EPYC).", "r²SCAN single point with band energies, 2 runs (48 atoms, 16 k-points): 12 s (bands at 26 k-points) and 15 s (bands at 40 k-points) on 16 vCPUs (AMD EPYC).", "Together these used 22 vCPU-minutes."]}}